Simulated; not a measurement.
{"formula": "CaLaCuTe2Se", "space_group": "Cmcm", "property": "band gap", "method": {"name": "HSE06, without phonons or spin–orbit coupling, but for the values that name the coupling", "program": "dft", "known_error": "In our tests on 80 compounds of Cu or Ag, HSE06 missed the measured gap by 0.35 eV on average, and was usually too narrow."}, "notes": ["The change that spin–orbit coupling makes to the gap is from HSE06 made self-consistent with it.", "Coordinates of k are in the reciprocal axes of the conventional cell."], "structure": {"cell": {"a": 4.265, "b": 13.949, "c": 11.228}, "sites": [["Ca", "4c", 0, 0.2677, 0.25], ["La", "4a", 0, 0, 0], ["Cu", "4c", 0, 0.5245, 0.25], ["Te", "8f", 0, 0.3461, 0.5806], ["Se", "4c", 0, 0.9223, 0.25]], "relaxed_in": "r²SCAN+rVV10", "starting_structure": "a calculated one from the Open Quantum Materials Database"}, "values": {"band_gap_eV": 1.19, "gap_type": "indirect", "valence_top_at": "Γ", "conduction_bottom_at": "zone-boundary point k = (0, 1, 0)", "least_direct_gap_eV": 1.6, "least_direct_gap_at": "Γ", "band_gap_with_spin_orbit_eV": 1.06, "least_direct_gap_with_spin_orbit_eV": 1.46}, "ground_state": {"method": "r²SCAN+rVV10", "program": "dft", "energy_above_hull_meV_per_atom": 106, "band_gap_eV": 0.92, "band_gap_with_spin_orbit_eV": 0.82, "magnetic_order": "none"}, "run_times": {"this_property": ["HSE06 single point with band energies (12 atoms, 81 k-points, bands at 5 k-points): 40 s on 16 vCPUs (AMD EPYC).", "HSE06 single point, 2 runs (12 atoms): 14 s (12 k-points) and 37 s (81 k-points) on 16 vCPUs (AMD EPYC).", "HSE06+SOC single point (12 atoms, 12 k-points): 85 s on 16 vCPUs (AMD EPYC).", "Together these used 47 vCPU-minutes."]}}